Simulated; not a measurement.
{"material": "amorphous Ta₄₃Zr₂₈Y₂₄Hf₅ oxide", "family": "amorphous high-κ oxides", "design": {"base": "Ta", "second": "Hf", "second_percent": 5, "third": "Zr", "third_percent": 28, "fourth": "Y", "fourth_percent": 24, "nitrogen": 0}, "nominal_atomic_percent": {"Hf": 1.62, "O": 67.69, "Ta": 13.89, "Y": 7.75, "Zr": 9.05}, "method": "The learned potential PET-MAD-S 1.6 cooled 6 melts of about 102 atoms (starting temperature 4300 to 4500 K) at 96 to 99 K/ps, with its pressure corrected to DFT's, to 45% of their starting temperature, and then to 300 K in a few ps. r²SCAN+rVV10 then relaxed each glass's atoms and volume at 0 K. Springs kept the hot anions from pairing. So fast a quench leaves more disorder than a real glass has, and the composition may really crystallise or unmix. VASP then calculated the cells in r²SCAN+rVV10 at one k-point, without spin. A cell counts as relaxed if no force is over 0.15 eV/Å. A learned potential proposes how the ions follow a strain or a field, and directions in which it slides are pinned. That can leave one cell's modulus a fifth too high. The moduli are Voigt's averages, an upper bound. Neighbours are counted within 1.32 times the cation's usual distance to its three nearest anions, and their means are over the cations. The mean bond length averages each kind of bond's median. The formation energy is from the elements' crystals and molecules, whose runs had their own cutoff and k-meshes, with no correction. The electrons' responses are plain r²SCAN's. The spectrum is of independent electrons on a finer mesh, with the empty bands raised by HSE06's shift. Tauc's line is fitted where α is 30,000 to 200,000 per cm, and no gap is given where it ends well below the cells' lowest transitions. The index is at 633 nm, from ε∞ in a finite field, with that spectrum's dispersion.", "check_against_measurements": {"summary": "Against measurements on dense films and bulk glasses of oxides and oxynitrides, this method's mean error, and its root-mean-square error in a change, were: density 1% low and 5% (45 cases); Young's modulus 18% low and 21% (29 cases); index 1% high and 3% (34 cases); dielectric constant κ 3% low and 37% (76 cases); Tauc gap 13% low and 23% (31 cases, and 1 with no value). Over amorphous materials of all sorts, they were 1% high and 2% for 50 bond lengths, and 1% high and 13% for 53 coordination numbers. No formation energy or thermal conductivity was compared.", "properties": {"density": {"bar": "met", "least_change_taken_as_resolved": "12%"}, "Young's modulus": {"bar": "missed, with an error in a change of 21% (23% among films), against a bar of 11% and 64% for predicting no change", "least_change_taken_as_resolved": "26%"}, "refractive index": {"bar": "missed, with an error in a change of 4.1% among films, against a bar of 3.5% and 19% for predicting no change", "least_change_taken_as_resolved": "7%"}, "dielectric constant κ": {"bar": "missed, with an error in a change of 37% (45% among films), against a bar of 15% and 90% for predicting no change", "least_change_taken_as_resolved": "57%"}, "Tauc gap": {"bar": "missed, with an error in a change of 23%, against a bar of 9% and 39% for predicting no change", "least_change_taken_as_resolved": "26%"}, "mean bond length": {"bar": "missed, with an error in a change of 2.7% among films, against a bar of 2% and 22% for predicting no change", "least_change_taken_as_resolved": "4%"}, "mean coordination number": {"bar": "missed, with an error in a change of 13% (15% among films), against a bar of 10% and 69% for predicting no change", "least_change_taken_as_resolved": "17%"}}}, "density_g_per_cm3": {"mean": 6.819, "standard_error": 0.136, "cells": 6}, "youngs_modulus_gpa": {"mean": 107.357, "standard_error": 6.042, "cells": 6}, "refractive_index": {"mean": 2.091, "standard_error": 0.025, "cells": 4}, "static_dielectric_constant": {"mean": 20.42, "standard_error": 1.264, "cells": 4}, "tauc_gap_ev": {"mean": 4.968, "standard_error": 0.013, "cells": 4}, "mean_coordination": {"mean": 6.345, "standard_error": 0.132, "cells": 6}, "mean_bond_length_angstrom": {"mean": 2.128, "standard_error": 0.007, "cells": 6}, "formation_energy_ev_per_atom": {"mean": -3.435, "standard_error": 0.01, "cells": 6}, "reuss_lower_bound_on_youngs_modulus_gpa": 95.049, "neighbours": {"Hf": {"O": {"number": 6.3, "median_distance_angstrom": 2.101}}, "O": {"Hf": {"number": 0.153, "median_distance_angstrom": 2.101}, "Ta": {"number": 1.167, "median_distance_angstrom": 1.969}, "Y": {"number": 0.837, "median_distance_angstrom": 2.324}, "Zr": {"number": 0.876, "median_distance_angstrom": 2.155}}, "Ta": {"O": {"number": 5.726, "median_distance_angstrom": 1.969}}, "Y": {"O": {"number": 7.188, "median_distance_angstrom": 2.324}}, "Zr": {"O": {"number": 6.564, "median_distance_angstrom": 2.155}}}, "spectrum": {"note": "Near and below the gap it includes the defect states that so fast a quench leaves.", "photon_energy_ev": [4.0, 4.5, 5.0, 5.5, 6.0, 6.5, 7.0, 7.5, 8.0], "epsilon_2": [0.0, 0.0, 0.051, 0.589, 2.002, 3.717, 4.804, 5.245, 5.199]}, "notes_on_the_results": {"remarks": ["HSE06's highest filled and lowest empty levels at Γ, which may be a defect's, lie 5.02, 4.99, 4.78, 4.89 eV apart in the cells. It puts the six levels on each side of the gap 1.08 eV further apart, on average, than r²SCAN does.", "Tauc's line is fitted to the cells' mean r²SCAN spectrum of independent electrons, raised by that much, where α is 30,000 to 200,000 cm⁻¹. α first reaches 10,000 cm⁻¹ at 5.15 eV and 100,000 cm⁻¹ at 5.65 eV.", "The cells' own indices are 2.025, 2.131, 2.077, 2.127, and those cells' mean density is 6.781 g/cm³."]}, "run_times": ["melt and quench on the learned potential PET-MAD-S 1.6 (with VASP's single points, to correct its pressure), 6 runs (99 to 102 atoms): 7,761 to 8,433 s each on 4 vCPUs (AMD EPYC).", "r²SCAN+rVV10 relaxation in VASP, 6 runs (99 to 102 atoms): 374 to 1,901 s each on 16 vCPUs (AMD EPYC, Intel Xeon).", "r²SCAN response to a field in VASP, 4 runs (99 to 102 atoms): 1,719 to 2,940 s each on 16 vCPUs (AMD EPYC, Intel Xeon).", "r²SCAN+rVV10 force constants in VASP, 4 runs (99 to 102 atoms): 494 to 948 s each on 16 vCPUs (AMD EPYC, Intel Xeon).", "r²SCAN+rVV10 elastic constants in VASP, 6 runs (99 to 102 atoms): 840 to 1,404 s each on 16 vCPUs (AMD EPYC, Intel Xeon).", "HSE06 levels in VASP, 4 runs (99 to 102 atoms): 278 to 382 s each on 16 vCPUs (AMD EPYC, Intel Xeon).", "r²SCAN optical spectrum in VASP, 4 runs (99 to 102 atoms): 742 to 1,134 s each on 16 vCPUs (AMD EPYC, Intel Xeon)."]}